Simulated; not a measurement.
{"formula": "AgAuTe4", "space_group": "P2/c", "property": "a first look at the phonon spectrum and its stability", "method": {"name": "harmonic phonons in a learned potential, starting from the crystal as relaxed in r²SCAN+rVV10", "program": "the learned potential PET-OMAD", "settings": {"potential": "PET-OMAD"}, "run_in": "PET-OMAD", "by_quantity": ["standard entropy: PET-OMAD, harmonic, on a structure that the potential relaxed and DFT didn't, at 298 K", "heat capacity: PET-OMAD, harmonic, at constant volume, on a structure that the potential relaxed and DFT didn't, at 298 K", "highest phonon at Γ without LO–TO splitting: PET-OMAD, harmonic, on a structure that the potential relaxed and DFT didn't"], "in_general": "The potential, and not DFT, relaxes the crystal. Force constants come from moving each atom in a supercell. A potential has no electric fields or spins, so the LO–TO splitting is missing. In PET-MAD, 14 of 217 non-magnetic crystals known at room temperature have imaginary modes, and nine in ten of the stable ones' entropies lie within 8% of measured ones (CRC Handbook; Robie and Hemingway, 1995). The potential gives the forces, and no DFT is run. Our own scripts relax the crystal, and find the force constants and frequencies at the calculated wavevectors. phonopy interpolates, and the scripts sum over its modes."}, "notes": ["Dispersion: every mode's frequency in cm⁻¹ along three lines from Γ, in the reciprocal axes of the conventional cell, up to the wave that doubles the primitive cell. A point with * is interpolated."], "values": {"has_no_imaginary_phonon_by_a_learned_potential": true, "lowest_optical_phonon_at_Γ_(negative_if_imaginary)_by_a_learned_potential_in_cm⁻¹": 43, "highest_phonon_at_Γ_without_the_LO_shift_by_a_learned_potential_in_cm⁻¹": 163, "lowest_phonon_among_the_waves_that_double_the_cell_(negative_if_imaginary)_by_a_learned_potential_in_cm⁻¹": 26, "most_imaginary_phonon_(negative_or_0_if_there_is_none)_by_a_learned_potential_in_cm⁻¹": 0, "top_of_the_phonon_spectrum_by_a_learned_potential_in_cm⁻¹": 167, "mean_phonon_frequency_by_a_learned_potential_in_cm⁻¹": 95, "ratio_of_the_lowest_phonon_gap's_upper_edge_to_its_lower_(1_if_there_is_no_gap)_by_a_learned_potential": 1.08, "zero-point_energy_by_a_learned_potential_in_meV_per_atom": 17.6, "vibrational_entropy_at_298_K_by_a_learned_potential_in_J/(K·mol_of_atoms)": 47.4, "harmonic_heat_capacity_at_298_K_by_a_learned_potential_in_J/(K·mol_of_atoms)": 24.4}, "structure": {"cell": {"a": 8.928, "b": 4.51, "c": 10.204, "beta": 124.06}, "sites": [["Ag", "2e", 0, 0.0196, 0.25], ["Au", "2b", 0.5, 0.5, 0], ["Te", "4g", 0.2036, 0.4686, 0.2046], ["Te", "4g", 0.3071, 0.0992, 0.0453]], "relaxed_in": "r²SCAN+rVV10", "starting_structure": "a measured one from the Crystallography Open Database"}, "notes_on_the_results": {"notes": ["Harmonic phonons in the learned potential PET-OMAD, which learned PBEsol, from moving each atom in a supercell at least 17 Å across. The potential itself relaxed the crystal, to 26.42 Å³ per atom, and every value here is for that structure, which DFT didn't relax.", "Stability: no mode is imaginary at the wavevectors that were calculated, and the interpolation finds none between them, though it can miss a weak instability to a uniform strain.", "At Γ the optical modes are at 43, 46, 47, 48, 56 (×2), 59, 61, 61, 66, 67, 71, 76, 78, 86, 90, 101, 104, 108, 109, 109, 115, 117, 122, 122, 124, 140, 153, 154, 159, 160, 163 and 163 cm⁻¹. The whole spectrum's top is 167 cm⁻¹.", "On the zone's boundary, where a wave doubles the cell, the lowest mode at each point is 26 cm⁻¹ at q = (1/2, 0, 1/2), 27 cm⁻¹ at q = (0, 0, 1/2), 29 cm⁻¹ at q = (1/2, 0, 0), 32 cm⁻¹ at q = (0, 1/2, 0), 35 cm⁻¹ at q = (1/2, 1/2, 1/2), 43 cm⁻¹ at q = (0, 1/2, 1/2) and 48 cm⁻¹ at q = (1/2, 1/2, 0). The softest has 63% of its kinetic energy on Te, 24% on Au and 13% on Ag. Here q is in the reciprocal axes of the conventional cell.", "Branches, with each element's share of their kinetic energy: 30 from 0 to 140 cm⁻¹ (71% Te, 16% Ag, 13% Au); 6 from 151 to 167 cm⁻¹ (47% Te, 33% Au, 20% Ag). The gap between them is 11 cm⁻¹ wide, and the frequency of its upper edge is 1.08 times that of its lower edge.", "The mean frequency is 95 cm⁻¹. By element it is 96 for Ag, 90 for Au and 95 for Te. At 298 K the root-mean-square displacement along one axis, averaged over all directions, is 0.123 Å for Ag, 0.112 Å for Au and 0.116 Å for Te.", "The zero-point energy is 17.6 meV per atom, and the vibrational free energy, with it, is −68 meV per atom at 298 K, −246 at 600 K and −543 at 1000 K. At 298 K the entropy is 47.4 and the heat capacity at constant volume 24.4 J/(K·mol of atoms), which is 98% of 3R. These leave out anharmonicity, thermal expansion and any part of the electrons or spins.", "Along (ζ, 0, 0), ζ = 0: 0 (×3), 43, 46, 47, 48, 56 (×2), 59, 61, 61, 66, 67, 71, 76, 78, 86, 90, 101, 104, 108, 109, 109, 115, 117, 122, 122, 124, 140, 153, 154, 159, 160, 163, 163; ζ = 1/4*: 16, 20, 30, 45, 46, 47, 52, 52, 55, 59, 61, 64, 67, 74, 76, 78, 86, 96, 96, 101, 104, 107, 108 (×2), 114, 114, 122, 123, 126, 135, 153, 153, 160, 161, 162, 163; ζ = 1/2: 29, 36, 38, 42, 47, 47, 49, 54, 56, 58, 62, 67, 70, 78, 79, 83, 92, 99, 100, 104, 104, 105, 108, 109, 112, 117, 119, 125, 128, 130, 152, 152, 161, 162, 162, 164.", "Along (0, ζ, 0), ζ = 0: as above; ζ = 1/4: 22, 37, 41, 42, 42, 49, 53, 54, 56, 59, 62, 63, 71, 72, 75, 76, 88, 91, 92, 104, 106, 108, 112, 113, 113, 118, 123, 124, 126, 134, 152, 153, 158, 161, 162, 164; ζ = 1/2: 32, 36, 38, 46, 48, 51, 57, 57, 59, 61, 63, 64, 70, 70, 74, 79, 85, 88, 92, 98, 101, 108, 109, 111, 114, 120, 127, 132, 133, 138, 154, 155, 158, 161, 162, 165.", "Along (0, 0, ζ), ζ = 0: as above; ζ = 1/4*: 14, 16, 31, 39, 41, 53 (×2), 53, 59, 61, 62, 65, 68, 70, 72, 76, 84, 92, 93, 103, 103, 108, 109, 109, 113, 113, 122, 123, 124, 135, 153, 154, 160, 161, 162 (×2); ζ = 1/2: 27 (×2), 30 (×2), 52 (×2), 57 (×2), 61 (×2), 64 (×2), 72 (×2), 78 (×2), 89 (×2), 102 (×2), 107 (×2), 110 (×2), 113 (×2), 119 (×2), 128 (×2), 153 (×2), 162 (×2), 162 (×2)."]}, "run_times": {"this_calculation": ["The learned potential PET-OMAD, relaxation, and finite-displacement phonons in a supercell (192 atoms, 72 displacements): 38 s on 4 vCPUs (AMD EPYC).", "phonopy, phonon spectrum and thermal properties from given force constants (12 atoms): 3 s on 4 vCPUs (AMD EPYC).", "phonopy, phonon dispersion from given force constants (12 atoms): 1 s on 4 vCPUs (AMD EPYC).", "Together these used 2.8 vCPU-minutes."]}}